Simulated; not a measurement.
{"formula": "CuBS2", "space_group": "I-42d", "property": "relaxed structure and formation energy", "method": {"name": "r²SCAN", "program": "dft", "known_error": "On compounds other than oxides and halides in our tests, it missed measured formation enthalpies by 0.06 eV per atom and volumes by 1.6% on average. Its competing phases and elements may have used one too. Put on one zero, their energies agreed within 0.13 meV per atom in nine of ten, but about one magnetic run in fifty ended in another state."}, "notes": ["A learned potential took the relaxation's first steps, and DFT finished it. No distortion of lower symmetry was looked for, except any that an order of spins or orbitals brings, so the crystal may be unstable against one.", "The hull is built from a list of measured and predicted phases of these elements, in the same method. Most of those were relaxed by a learned potential and then loosely by DFT, which in a few left the potential's cell as it was.", "In our tests the cohesive energies of 22 transition metals missed by 0.4 eV per atom on average, and a compound carries its elements' errors in proportion.", "The formation energy is relative to fcc Cu, α-rhombohedral B and orthorhombic S₈.", "Our list of phases has no other structure of this formula, so none was compared.", "r²SCAN puts Cu's and Ag's filled d levels too high, so such a compound's gap is typically 0.6 to 1.1 eV too narrow, and can close."], "values": {"formation_energy_eV_per_atom": -0.446, "energy_above_hull_meV_per_atom": 0, "cohesive_energy_eV_per_atom": 4.44, "band_gap_eV": 1.95, "gap_is_direct": true, "least_direct_gap_eV": 1.95, "density_g_per_cm3": 4.09, "volume_Å3_per_atom": 14.06, "magnetic_order": "none", "dimensions_of_bonding": 3, "is_polar": false, "nearest_neighbours_Å": {"B–S": 1.95, "Cu–S": 2.26}, "neighbours": {"Cu": "4 S at 2.26 Å [CuS₄ tetrahedron, angles 104 to 120°]", "B": "4 S at 1.95 Å", "S": "2 B at 1.95 Å (119° apart) and 2 Cu at 2.26 Å"}, "shortest_distances_of_other_pairs_Å": {"Cu–Cu": 3.37}, "lowest_mixture_of_other_formulas": [{"formula": "Cu2BS3", "space_group": "Cc", "share_of_atoms": 0.75, "formation_energy_eV_per_atom": -0.414, "structure_is_by_analogy": true}, {"formula": "BS", "space_group": "C2/m", "share_of_atoms": 0.25, "formation_energy_eV_per_atom": -0.479, "structure_is_from": "our own calculations"}], "energy_above_that_mixture_meV_per_atom": -16}, "structure": {"cell": {"a": 4.988, "c": 9.042}, "sites": [["Cu", "4a", 0, 0, 0], ["B", "4b", 0, 0, 0.5], ["S", "8d", 0.303, 0.25, 0.125]], "relaxed_in": "r²SCAN", "before_relaxation": {"source": "a calculated one from the Materials Project", "space_group": "I-42d", "cell": {"a": 4.985, "c": 9.035}, "sites": [["Cu", "4a", 0, 0, 0], ["B", "4b", 0, 0, 0.5], ["S", "8d", 0.3029, 0.25, 0.125]]}}, "measured": ["The measured optical gap is 3.61 eV, at an unstated temperature, by diffuse reflectance, on a powder, taken here to be of the form with space group I-42d (Kajiki et al., Materials Letters, 2006)."], "notes_on_the_results": {"notes": ["Through its 4 S, Cu shares corners with 4 Cu (Cu–S–Cu 96°) and 8 B. Through its 4 S, B shares corners with 8 Cu and 4 B (B–S–B 119°).", "The relaxed crystal is itself among the listed phases, one from the Materials Project, and the Materials Project or the COD lists a sample in its space group.", "No moments survive from a start with parallel spins.", "The band gap is direct, at Γ."]}, "run_times": {"relaxation_and_ground_state": ["r²SCAN single point, 2 runs (8 atoms): 6 s (75 k-points, spin-polarised) and 7 s (400 k-points) on 4 vCPUs (AMD EPYC).", "r²SCAN relaxation (8 atoms, 75 k-points, 5 steps): 6 s on 4 vCPUs (AMD EPYC).", "r²SCAN single point with band energies, 2 runs (8 atoms, 75 k-points): 5 s (bands at 3 k-points) and 8 s (bands at 61 k-points) on 4 vCPUs (AMD EPYC).", "Together these used 2.1 vCPU-minutes."]}}